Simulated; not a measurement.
{"formula": "CsAgPtF6", "space_group": "P312", "property": "relaxed structure and formation energy", "method": {"name": "r²SCAN", "program": "our DFT code", "known_error": "On oxides and halides in our tests, it missed measured formation enthalpies by 0.07 eV per atom and volumes by 1% on average. Its competing phases and elements may have used any of our builds. Put on one zero, their energies agreed within 0.13 meV per atom in nine of ten, but about one magnetic run in fifty ended in another state."}, "notes": ["A learned potential took the relaxation's first steps, and DFT finished it. No distortion of lower symmetry was looked for, except any that an order of spins or orbitals brings, so the crystal may be unstable against one.", "The values with spin–orbit coupling rest on a further run, with no atom moved. All the others leave it out. In our tests on six compounds, our DFT code and VASP differed by 0.01 eV per atom on average in the coupling's effect on the formation energy.", "The hull is built from a list of measured and predicted phases of these elements, in the same method. Most of those were relaxed by a learned potential and then loosely by DFT, which in a few left the potential's cell as it was.", "In our tests the cohesive energies of 22 transition metals missed by 0.4 eV per atom on average, and a compound carries its elements' errors in proportion.", "The formation energy is relative to bcc Cs, fcc Ag, fcc Pt and F₂ molecules.", "Our list of phases has no other structure of this formula, so none was compared.", "r²SCAN puts Cu's and Ag's filled d levels too high, so such a compound's gap is typically 1 to 2 eV too narrow, and can close."], "structure": {"cell": {"a": 6.03, "c": 6.07}, "sites": [["Cs", "1a", 0, 0, 0], ["Ag", "1d", "1/3", "2/3", 0.5], ["Pt", "1f", "2/3", "1/3", 0.5], ["F", "6l", 0.4025, 0.0619, 0.6792]], "relaxed_in": "r²SCAN", "before_relaxation": {"source": "a calculated one from the Alexandria database", "space_group": "P312", "cell": {"a": 6.171, "c": 5.962}, "sites": [["Cs", "1a", 0, 0, 0], ["Ag", "1d", "1/3", "2/3", 0.5], ["Pt", "1f", "2/3", "1/3", 0.5], ["F", "6l", 0.404, 0.0617, 0.6834]]}}, "values": {"formation_energy_eV_per_atom": -1.901, "energy_above_hull_meV_per_atom": 27, "cohesive_energy_eV_per_atom": 3.51, "band_gap_eV": 2.75, "gap_is_direct": true, "least_direct_gap_eV": 2.75, "density_g_per_cm3": 4.78, "volume_Å3_per_atom": 21.24, "magnetic_order": "none", "formation_energy_with_spin_orbit_eV_per_atom": -1.915, "band_gap_with_spin_orbit_eV": 2.69, "least_direct_gap_with_spin_orbit_eV": 2.72, "dimensions_of_bonding": 3, "is_polar": false, "nearest_neighbours_Å": {"Pt–F": 1.95, "Ag–F": 2.46, "Cs–F": 2.99}, "neighbours": {"Cs": "6 F at 2.99 Å [CsF₆ octahedron, angles 82 to 107°]", "Ag": "6 F at 2.46 Å", "Pt": "6 F at 1.95 Å [PtF₆ octahedron]", "F": "1 Pt at 1.95 Å, 1 Ag at 2.46 Å (Pt–F–Ag 104°) and 1 Cs at 2.99 Å"}, "shortest_distances_of_other_pairs_Å": {"Ag–Pt": 3.48}, "lowest_mixture_of_other_formulas": [{"formula": "Ag2PtF6", "space_group": "P4_2/mnm", "share_of_atoms": 0.5, "formation_energy_eV_per_atom": -1.451, "structure_is_from": "OQMD"}, {"formula": "Cs2PtF6", "space_group": "Fm-3m", "share_of_atoms": 0.5, "formation_energy_eV_per_atom": -2.404, "structure_is_from": "the Materials Project"}], "energy_above_that_mixture_meV_per_atom": 27}, "notes_on_the_results": {"notes": ["Through its 6 F, Ag shares edges with 3 Pt. Through its 6 F, Pt shares edges with 3 Ag. That count leaves out Cs.", "No moments survive from a start with parallel spins.", "The band gap is direct, at a point near k = (0.67, −0.33, 0.04). Here k is in the reciprocal axes of the conventional cell."]}, "run_times": {"relaxation_and_ground_state": ["The learned potential PET-MAD, first guess at the structure, which DFT may not use (9 atoms): 12 s on 4 vCPUs (AMD EPYC).", "Our DFT code, r²SCAN single point, 3 runs (9 atoms): from 9 s (4×4×4 k-mesh) to 23 s (6×6×6 k-mesh) on 4 vCPUs (Intel Xeon), summing to 46 s.", "Our DFT code, r²SCAN relaxation (9 atoms, 4×4×4 k-mesh, 5 steps): 18 s on 4 vCPUs (Intel Xeon).", "Our DFT code, r²SCAN single point with band energies, 3 runs (9 atoms, 4×4×4 k-mesh): from 12 s (bands at 25 k-points) to 23 s (bands at 63 k-points) on 4 vCPUs (Intel Xeon), summing to 48 s.", "Our DFT code, r²SCAN+SOC single point with band energies (9 atoms, 4×4×4 k-mesh, bands at 12 k-points): 16 s on 16 vCPUs (AMD EPYC).", "Together these used 13 vCPU-minutes."]}}